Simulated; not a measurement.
{"formula": "Bi6ZnO7(PO4)2", "space_group": "C2", "property": "point defect", "of": {"defect": "O vacancy", "site": ["O", "4c", 0.0327, 0.2333, 0.1595]}, "method": {"name": "r²SCAN supercell at one k-point, searched from several starting structures in PBEsol, corrected for its size, and set against HSE06's band edges", "program": "VASP 6.6.1, with our DFT code for the band edges and the permittivity, and pydefect 0.10.1 for the correction", "known_error": "Seven anion vacancies' levels were 0.6 eV from measured ones on average; formation energies were 0.5 eV off for Schottky and Frenkel pairs, nearly all in halides, and a like calculation of neutral oxygen vacancies was 0.8 eV off."}, "notes": ["In such a compound of Bi, HSE06's gap may be too wide as well as too narrow, and the levels' depths err with it. The edges' error also passes into the formation energies of charged states, and of those with a shallow or localised carrier.", "The remaining notes are on the crystal's structure and ground state.", "With spin–orbit coupling a gap in r²SCAN is usually too narrow, so it needn't be nearer the real one than the gap without."], "caution": "Some of these results are doubtful; see the notes after them.", "structure": {"cell": {"a": 15.232, "b": 5.456, "c": 17.123, "beta": 104.6}, "sites": [["Bi", "4c", 0.0219, 0, 0.4039], ["Bi", "4c", 0.0278, 0.543, 0.7444], ["Bi", "4c", 0.0709, 1.0072, 0.924], ["Bi", "4c", 0.0958, 0.5032, 0.0881], ["Bi", "4c", 0.1429, 0.0201, 0.244], ["Bi", "4c", 0.2083, 0.4855, 0.3904], ["Zn", "4c", 0.1893, 0.9761, 0.77], ["P", "4c", 0.1389, 0.4371, 0.5754], ["P", "4c", 0.2163, 0.4667, 0.8979], ["O", "2a", 0, 0.26, 0], ["O", "2a", 0, 0.7502, 0], ["O", "4c", 0.0229, 0.7373, 0.1612], ["O", "4c", 0.0327, 0.2333, 0.1595], ["O", "4c", 0.0516, 0.3837, 0.6044], ["O", "4c", 0.0688, 0.911, 0.7099], ["O", "4c", 0.0924, 0.7201, 0.3375], ["O", "4c", 0.0944, 0.2102, 0.3365], ["O", "4c", 0.1409, 0.2719, 0.5026], ["O", "4c", 0.1438, 0.7087, 0.5553], ["O", "4c", 0.1754, 0.6945, 0.8462], ["O", "4c", 0.176, 0.4502, 0.9706], ["O", "4c", 0.1808, 0.2386, 0.8438], ["O", "4c", 0.1795, -0.0239, 0.0835], ["O", "4c", 0.2063, 0.4034, 0.2646], ["O", "4c", 0.2222, 0.3598, 0.6449]], "relaxed_in": "r²SCAN", "starting_structure": "a calculated one from the Materials Project"}, "values": {"host_band_gap_eV": 4.06, "stable_charges": [2, 0], "further_charges_may_be_stable": true, "transition_levels": [{"charges": "+2/0", "above_valence_band_eV": 2.83, "below_conduction_band_eV": 1.23}], "formation_energy_with_fermi_level_at_valence_band_top_eV": {"+2": -3.93, "+1": -0.79, "0": 1.74}, "formation_energy_with_fermi_level_in_mid_gap_eV": 0.13, "growth_for_these_energies": {"favours_the_defect": "most", "chemical_potentials_from_elements_at_0_K_eV": {"O": -2.25}, "in_equilibrium_with": ["elemental Bi", "solid ZnO from the Materials Project", "solid BiPO₄ from the Materials Project"]}, "opposite_growth": {"chemical_potentials_from_elements_at_0_K_eV": {"O": -1.1}, "in_equilibrium_with": ["O₂ gas at 1000 K and 1 bar"], "adds_to_formation_energy_eV": 1.15}, "capture_of_a_carrier": {"charge_before": 0, "captures": "hole", "zero_phonon_line_eV": 2.53, "relaxation_energy_eV": 1.14, "mean_phonon_energy_meV": 34, "huang_rhys_factor": 33.1, "classical_barrier_to_nonradiative_capture_eV": 0.42, "emission_peak_if_radiative_eV": 1.38, "emission_width_at_300_K_eV": 0.61}}, "ground_state": {"method": "r²SCAN", "program": "our DFT code", "energy_above_hull_meV_per_atom": 0, "magnetic_order": "none"}, "notes_on_the_results": {"notes": ["Charges from +2 to 0 were calculated, in a supercell of 144 atoms whose images lie 11.2 Å apart. There, at one mean-value k-point, away from Γ, VASP relaxed eight defect structures with PBEsol, and then, with r²SCAN, the best at each charge that the defect held. A relaxation stops, often at its first step in the second functional, once it is predicted to gain under 4 meV more in the first or 8 meV in the second, and that gain is counted. One that runs out of steps may have up to 50 meV left. The size correction (after Kumagai and Oba) uses a static permittivity of 20 to 38 by axis. Of three sites it is on the one that is lowest at a charge of +2, by 0.15 and 0.65 eV in PBEsol. Its other charges were started only there, and on another site its levels may differ. Of the 16 sites that O has, only three were calculated.", "Aligned by the mean electrostatic potential, HSE06's valence-band top lies 0.60 eV below r²SCAN's, and its conduction-band bottom 0.22 eV above r²SCAN's, whose gap is 3.24 eV with the supercell's settings. These values leave out spin–orbit coupling, which narrows the ground state's gap by 0.39 eV. Unless it is said below, a deep level stays put while those edges move, so its depth changes by that edge's shift.", "The level (+2/0) takes more than one electron at once (negative U), and there the charge +1 lies 0.31 eV higher.", "At a charge of +2, its 4 nearest Bi (at first 2.22 to 2.68 Å away) move by 0.1 to 0.4 Å outwards, and its nearest O (at first 2.65 Å away) moves about 0.25 Å inwards. At a charge of 0, its 4 nearest Bi (at first 2.22 to 2.68 Å away) move by up to 0.2 Å outwards and 0.3 Å inwards, and its nearest O (at first 2.65 Å away) moves by under 0.05 Å on average.", "At a charge of 0 the defect can capture a hole from the valence-band top, which frees 2.53 eV. The atoms then move, by 8.5 amu^½ Å in mass-weighted distance, and give 1.14 eV to phonons, so the emission peaks at 1.38 eV. Of that relaxation, 0.26 eV is the correction for the cell's size, mostly for the ions' polarisation beyond it. The motion and its forces are only those within the cell. By the forces that set off that motion, the phonons' mean energy is 34 meV, and so the Huang–Rhys factor is 33. That makes the band 0.47 eV wide at half its height in the cold, and 0.61 eV at 300 K. The two states' parabolas cross 0.42 eV up, which is the classical barrier to capture without light. Any error in HSE06's gap passes into these energies. This capture is at the level (+1/0), 2.53 eV above the valence-band top and 1.53 eV below the conduction-band bottom. That isn't among the levels above, since the state at a charge of +1 misses being stable by 0.31 eV where it comes nearest. In that state, with one unpaired electron and 49% of the atoms' spin on two Bi, its 4 nearest Bi (at first 2.22 to 2.68 Å away) move about 0.1 Å outwards, and its nearest O (at first 2.65 Å away) moves about 0.05 Å inwards. Stiff modes rule the phonons' mean energy, so the Huang–Rhys factor is a lower bound. The hole is taken from its band's edge, though by this method it first traps itself in this crystal, by 0.52 eV, which would lower the zero-phonon line by as much. In our tests in GaN, this method's emission peaks were 0.15 to 0.9 eV too low.", "No run was made at a negative charge, since the search stops where PBEsol shows no level of the defect's own for more electrons, so such a state isn't ruled out.", "O₂ is taken as no richer than at 1000 K and 1 bar, and all else is at 0 K. With the Fermi level less than 1.96 eV above the valence-band top its energy is below zero, so it would form until it had pushed the Fermi level back.", "The remaining notes are on the crystal's structure and ground state.", "The ground state's band edges weren't searched for again with spin–orbit coupling, so its gap with that may be too wide.", "Without spin–orbit coupling, a wide gap in r²SCAN of an oxide of Bi is typically within about 10% of the measured edge of absorption."]}, "run_times": {"this_property": ["Our DFT code, r²SCAN single point, 2 runs (48 atoms): 20 s (25 k-points) and 49 s (80 k-points) on 16 vCPUs (AMD EPYC).", "Our DFT code, HSE06 single point with band energies (48 atoms, 12 k-points, bands at 5 k-points): 7.1 min on 32 vCPUs (AMD EPYC).", "Our DFT code, r²SCAN single point with band energies (48 atoms, 36 k-points, bands at 4 k-points): 28 s on 16 vCPUs (AMD EPYC).", "Our DFT code, r²SCAN DFPT Γ-point phonons, permittivity and Born charges with their ground state (48 atoms, 25 k-points, further k-points of its own for the field's response): 9.5 min on 16 vCPUs (AMD EPYC).", "pydefect, finite-size charge corrections, 10 runs: 2 to 3 s each on 4 vCPUs, summing to 26 s.", "Its runs, timed or not, include those on the perfect crystal, and any on an element, but not those behind its hull of competing phases."]}}